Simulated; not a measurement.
{"formula": "Cu3Nb14S24", "space_group": "P1", "property": "relaxed structure and formation energy", "method": {"name": "r²SCAN", "program": "dft", "known_error": "On compounds other than oxides and halides in our tests, it missed measured formation enthalpies by 0.06 eV per atom and volumes by 1.6% on average. Its competing phases and elements may have used any of our builds. Put on one zero, their energies agreed within 0.13 meV per atom in nine of ten, but about one magnetic run in fifty ended in another state."}, "notes": ["A learned potential took the relaxation's first steps, and DFT finished it. No distortion of lower symmetry was looked for, except any that an order of spins or orbitals brings, so the crystal may be unstable against one.", "The hull is built from a list of measured and predicted phases of these elements, in the same method. Most of those were relaxed by a learned potential and then loosely by DFT, which in a few left the potential's cell as it was.", "In our tests the cohesive energies of 22 transition metals missed by 0.4 eV per atom on average, and a compound carries its elements' errors in proportion.", "The states at the Fermi level are averaged over about 0.1 eV.", "A label such as Cu1 counts that element's sites, in the structure's order.", "The formation energy is relative to fcc Cu, bcc Nb and orthorhombic S₈.", "Our list of phases has no other structure of this formula, so none was compared.", "r²SCAN can give a metal moments that are too large, or that the real one lacks, and can choose the wrong order."], "structure": {"cell": {"a": 6.713, "b": 8.87, "c": 12.968, "alpha": 92.49, "beta": 97.81, "gamma": 101.2}, "sites": [["Cu", "1a", 0, 0, 0], ["Cu", "1a", 0.1712, 0.6595, 0.0006], ["Cu", "1a", 0.5879, 0.4326, 0.9263], ["Nb", "1a", 0.0275, 0.4069, 0.7132], ["Nb", "1a", 0.0666, 0.0153, 0.2161], ["Nb", "1a", 0.2004, 0.0769, 0.7101], ["Nb", "1a", 0.2269, 0.6873, 0.2194], ["Nb", "1a", 0.3648, 0.7418, 0.7075], ["Nb", "1a", 0.3907, 0.3501, 0.2169], ["Nb", "1a", 0.5225, 0.4134, 0.7107], ["Nb", "1a", 0.5597, 0.0193, 0.2139], ["Nb", "1a", 0.642, 0.0591, 0.4643], ["Nb", "1a", 0.6913, 0.076, 0.7128], ["Nb", "1a", 0.7323, 0.6898, 0.2185], ["Nb", "1a", 0.8527, 0.7365, 0.7084], ["Nb", "1a", 0.8941, 0.3516, 0.2145], ["Nb", "1a", 0.9471, 0.3688, 0.4635], ["S", "1a", 0.0435, 0.8108, 0.339], ["S", "1a", 0.0456, 0.6132, 0.5877], ["S", "1a", 0.1183, 0.6453, 0.8295], ["S", "1a", 0.1366, 0.4465, 0.0947], ["S", "1a", 0.2031, 0.4748, 0.3405], ["S", "1a", 0.2123, 0.2841, 0.5882], ["S", "1a", 0.2792, 0.307, 0.8347], ["S", "1a", 0.3098, 0.1201, 0.0925], ["S", "1a", 0.376, 0.1434, 0.339], ["S", "1a", 0.385, 0.9528, 0.5853], ["S", "1a", 0.4504, 0.9754, 0.8314], ["S", "1a", 0.4757, 0.7845, 0.0954], ["S", "1a", 0.5448, 0.6163, 0.5867], ["S", "1a", 0.543, 0.8142, 0.3405], ["S", "1a", 0.6181, 0.6504, 0.8339], ["S", "1a", 0.6362, 0.4526, 0.0973], ["S", "1a", 0.707, 0.2891, 0.5897], ["S", "1a", 0.7053, 0.4752, 0.3378], ["S", "1a", 0.7861, 0.3094, 0.8345], ["S", "1a", 0.8011, 0.1187, 0.0932], ["S", "1a", 0.883, 0.9531, 0.59], ["S", "1a", 0.8813, 0.1384, 0.3375], ["S", "1a", 0.9518, 0.9749, 0.8293], ["S", "1a", 0.9657, 0.7796, 0.0919]], "relaxed_in": "r²SCAN", "before_relaxation": {"source": "a guess, made by putting other elements into another crystal's structure, and relaxing or resizing it with learned potentials", "space_group": "P1", "cell": {"a": 6.729, "b": 8.877, "c": 12.956, "alpha": 92.35, "beta": 97.98, "gamma": 101.37}, "sites": [["Cu", "1a", 0, 0, 0], ["Cu", "1a", 0.1719, 0.6583, 0.0013], ["Cu", "1a", 0.5889, 0.431, 0.924], ["Nb", "1a", 0.028, 0.4063, 0.7122], ["Nb", "1a", 0.068, 0.0147, 0.215], ["Nb", "1a", 0.1997, 0.0751, 0.709], ["Nb", "1a", 0.2285, 0.6856, 0.2189], ["Nb", "1a", 0.3636, 0.7407, 0.707], ["Nb", "1a", 0.3923, 0.3501, 0.2163], ["Nb", "1a", 0.5219, 0.4129, 0.7102], ["Nb", "1a", 0.5604, 0.018, 0.2135], ["Nb", "1a", 0.6467, 0.0622, 0.464], ["Nb", "1a", 0.6924, 0.075, 0.7108], ["Nb", "1a", 0.7305, 0.6867, 0.2171], ["Nb", "1a", 0.856, 0.7373, 0.7081], ["Nb", "1a", 0.8935, 0.3509, 0.2142], ["Nb", "1a", 0.9435, 0.3639, 0.4629], ["S", "1a", 0.0433, 0.8084, 0.3377], ["S", "1a", 0.0442, 0.6116, 0.5864], ["S", "1a", 0.1192, 0.6431, 0.8294], ["S", "1a", 0.136, 0.4454, 0.0949], ["S", "1a", 0.203, 0.4725, 0.3402], ["S", "1a", 0.2117, 0.2836, 0.587], ["S", "1a", 0.2799, 0.3063, 0.8328], ["S", "1a", 0.3098, 0.1189, 0.0924], ["S", "1a", 0.3784, 0.1418, 0.3387], ["S", "1a", 0.3855, 0.9527, 0.5839], ["S", "1a", 0.4518, 0.9746, 0.8295], ["S", "1a", 0.4751, 0.7844, 0.0947], ["S", "1a", 0.5451, 0.6174, 0.5864], ["S", "1a", 0.5457, 0.8138, 0.3402], ["S", "1a", 0.6186, 0.649, 0.8322], ["S", "1a", 0.6355, 0.4509, 0.0956], ["S", "1a", 0.7016, 0.2905, 0.5863], ["S", "1a", 0.7069, 0.4745, 0.338], ["S", "1a", 0.7851, 0.3088, 0.832], ["S", "1a", 0.8026, 0.1171, 0.0937], ["S", "1a", 0.8823, 0.9509, 0.5882], ["S", "1a", 0.8865, 0.1363, 0.3393], ["S", "1a", 0.9526, 0.9754, 0.8286], ["S", "1a", 0.9671, 0.7792, 0.092]]}}, "values": {"formation_energy_eV_per_atom": -1.233, "energy_above_hull_meV_per_atom": 1, "cohesive_energy_eV_per_atom": 5.44, "band_gap_eV": 0.0, "states_at_fermi_level_per_eV_per_atom": 0.28, "unenhanced_sommerfeld_coefficient_mJ_per_K2_per_mol_of_atoms": 0.67, "density_g_per_cm3": 5.01, "volume_Å3_per_atom": 18.26, "magnetic_order": "antiferromagnetic", "kind_of_order_is_decided_in_this_method": true, "net_moment_μB_per_formula_unit": 0.0, "dimensions_of_bonding": 3, "is_polar": true, "nearest_neighbours_Å": {"Cu–S": 2.19, "Nb–S": 2.45}, "neighbours": {"Cu1, Cu2 and Cu3": "4 S at 2.19 to 2.32 Å and 1 Nb at 2.76 to 2.80 Å [CuS₄, with angles of 94 to 123°]", "Nb1, Nb8, Nb10 and Nb13": "6 S at 2.45 to 2.52 Å and 7 Nb at 3.19 to 3.42 Å [NbS₆ trigonal prism]", "Nb2, Nb4 and Nb7": "6 S at 2.45 to 2.56 Å, 1 Cu at 2.76 to 2.80 Å and 6 Nb at 3.27 to 3.41 Å [NbS₆ trigonal prism]", "Nb3, Nb5, Nb6, Nb11 and Nb12": "6 S at 2.45 to 2.51 Å and 6 Nb at 3.27 to 3.44 Å [NbS₆ trigonal prism]", "Nb9": "6 S at 2.48 to 2.57 Å and 3 Nb (1 at 3.09, 1 at 3.19 and 1 at 3.21 Å) [NbS₆ octahedron, angles 82 to 103°]", "Nb14": "6 S (1 at 2.48, 3 at 2.49 and 2 at 2.57 Å) and 1 Nb at 3.09 Å [NbS₆ octahedron, angles 82 to 103°]", "S1, S11 and S13": "3 Nb at 2.45 to 2.49 Å", "S2, S5, S10, S14, S18 and S21": "4 Nb at 2.48 to 2.57 Å", "S3, S4, S7, S8, S12, S15, S16, S19, S20 and S23": "1 Cu at 2.19 to 2.31 Å and 3 Nb at 2.46 to 2.56 Å", "S6 and S9": "4 Nb at 2.47 to 2.51 Å", "S17 and S22": "5 Nb at 2.47 to 2.52 Å", "S24": "2 Cu at 2.31 and 2.32 Å and 3 Nb (1 at 2.47, 1 at 2.51 and 1 at 2.52 Å)"}, "shortest_distances_of_other_pairs_Å": {"Cu–Cu": 3.43}, "lowest_mixture_of_other_formulas": [{"formula": "Cu2Nb3S6", "space_group": "Cmc2_1", "share_of_atoms": 0.402, "formation_energy_eV_per_atom": -1.097, "structure_is_from": "our own calculations"}, {"formula": "Nb2S3", "space_group": "P6_322", "share_of_atoms": 0.305, "formation_energy_eV_per_atom": -1.341, "structure_is_from": "our own calculations"}, {"formula": "Nb3S5", "space_group": "P1", "share_of_atoms": 0.293, "formation_energy_eV_per_atom": -1.31, "structure_is_from": "the Materials Project"}], "energy_above_that_mixture_meV_per_atom": 1}, "notes_on_the_results": {"notes": ["Through their 4 S, Cu1 and Cu2 each share a face with 1 Nb, and corners with 1 Cu (Cu–S–Cu 96°) and 9 Nb. Through its 4 S, Cu3 shares a face with 1 Nb, and corners with 9 Nb. Through its 6 S, each Nb shares faces with 0 to 1 Cu and 0 to 2 Nb, edges with 1 to 6 Nb, and corners with 0 to 4 Cu and 1 to 12 Nb (Nb–S–Nb 129 to 139°).", "The relaxed crystal is itself among the listed phases, one built by analogy with a form of Cu₃Ta₁₄S₂₄.", "Against the structure on which the magnetic orders were first compared, the lowest one's relaxation shifts atoms by up to 0.04 Å."]}, "run_times": {"relaxation_and_ground_state": ["The learned potential PET-MAD, first guess at the structure, which DFT may not use (41 atoms): 13 s on 4 vCPUs (Intel Xeon).", "r²SCAN single point, 23 runs: from 17 s (41 atoms, 18 k-points, spin-polarised) to 11 min (82 atoms, 72 k-points, spin-polarised) on 16 vCPUs, summing to 90 min.", "r²SCAN relaxation, 3 runs (spin-polarised, 6 steps): from 4.3 min (41 atoms, 60 k-points) to 11 min (82 atoms, 36 k-points) on 16 vCPUs (Intel Xeon), summing to 20 min.", "r²SCAN single point with band energies (82 atoms, 72 k-points, bands at 112 k-points, spin-polarised): 23 min on 16 vCPUs (Intel Xeon).", "Together these used 36 vCPU-hours."]}}